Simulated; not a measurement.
{"formula": "ZrP2S6", "space_group": "P4_2/m", "property": "Seebeck coefficient against doping and temperature", "of": {"carriers": "electrons"}, "method": {"name": "Boltzmann equation at a constant relaxation time, on HSE06's bands with spin–orbit coupling, as our own script fitted them to its levels and r²SCAN's", "program": "The DFT code and BoltzTraP2 26.3.1", "known_error": "In our only tests with gaps over 1 eV in r²SCAN, on three oxides and TiCoSb, whose gaps reach 2.2 eV, it fell short of all 14 measured coefficients, typically by a third. Our checks add no k-points between the lines that a note describes, so a value can occasionally be off by several times what they show, above all where many bands cross near an edge, as in a supercell."}, "notes": ["Each mass is that of one parabolic band with as many electrons and the same conductivity or Seebeck coefficient.", "The values without an axis are for grains of all orientations side by side.", "While one sign of carrier conducts, the coefficient depends on how the relaxation time changes with energy, and not on its length. The second set of values has scattering in proportion to the density of states, which in doped crystals missed measurements by more, nearly always falling short, and sometimes had the wrong sign.", "Doping only moves the Fermi level in the static crystal's bands, which is crude at 10²¹ per cm³. Phonon drag and polarons are left out, and whether the crystal can be so doped or so heated isn't calculated.", "The remaining notes are on the crystal's structure and ground state.", "The gap in r²SCAN is typically 20 to 30% too narrow, by our tests."], "caution": "Some of these results are doubtful; see the notes after them.", "structure": {"cell": {"a": 6.8, "c": 9.548}, "sites": [["Zr", "2e", 0, 0, 0.25], ["P", "4j", 0.0554, 0.3431, 0], ["S", "4j", 0.1807, 0.8405, 0], ["S", "8k", 0.207, 0.3066, 0.1791]], "relaxed_in": "r²SCAN", "starting_structure": "a calculated one from the Materials Project"}, "values": {"net_doping_per_cm3": [1e+18, 1e+19, 1e+20, 1e+21], "seebeck_coefficient_microvolt_per_K": {"300 K": [-469, -275, -108, -47], "600 K": [-569, -372, -189, -78], "900 K": [-640, -442, -253, -110]}, "seebeck_coefficient_with_scattering_by_density_of_states_microvolt_per_K": {"300 K": [-419, -226, -65, 28], "600 K": [-503, -306, -120, 11], "900 K": [-558, -361, -169, -16]}, "seebeck_coefficient_by_axis_microvolt_per_K": {"a": {"300 K": [-465, -270, -101, -36], "600 K": [-557, -360, -176, -65], "900 K": [-623, -425, -236, -94]}, "c": {"300 K": [-479, -284, -119, -59], "600 K": [-590, -393, -211, -92], "900 K": [-665, -468, -278, -127]}}, "conductivity_over_relaxation_time_1e18_per_ohm_m_s": {"300 K": [0.032, 0.32, 2.9, 17], "600 K": [0.027, 0.27, 2.5, 16], "900 K": [0.022, 0.22, 2.0, 14]}, "conductivity_over_relaxation_time_by_axis_1e18_per_ohm_m_s": {"a": {"300 K": [0.033, 0.32, 2.9, 13], "600 K": [0.026, 0.26, 2.4, 12], "900 K": [0.02, 0.19, 1.8, 11]}, "c": {"300 K": [0.03, 0.3, 3.0, 26], "600 K": [0.029, 0.29, 2.8, 23], "900 K": [0.026, 0.26, 2.5, 20]}}, "fermi_level_above_the_conduction_band_bottom_eV": {"300 K": [-0.08, -0.01, 0.08, 0.29], "600 K": [-0.21, -0.09, 0.05, 0.26], "900 K": [-0.39, -0.21, -0.02, 0.23]}, "conductivity_mass_in_electron_masses": {"300 K": [0.88, 0.89, 0.96, 1.6], "600 K": [1.0, 1.0, 1.1, 1.8], "900 K": [1.3, 1.3, 1.4, 2.0]}, "seebeck_mass_in_electron_masses": {"300 K": [0.83, 0.83, 0.85, 1.6], "600 K": [0.9, 0.9, 0.94, 1.4], "900 K": [1.0, 1.0, 1.1, 1.3]}, "highest_power_factor_over_relaxation_time_1e10_W_per_m_K2_s": {"300 K": 3.9, "600 K": null, "900 K": 18}, "doping_at_that_power_factor_per_cm3": {"300 K": 1e+21, "600 K": null, "900 K": 5e+20}, "seebeck_coefficient_at_that_power_factor_microvolt_per_K": {"300 K": -47, "600 K": null, "900 K": -141}, "with_a_coefficient_of_at_least_100_microvolt_per_K": {"highest_power_factor_over_relaxation_time_1e10_W_per_m_K2_s": {"300 K": 3.5, "600 K": null}, "doping_at_that_power_factor_per_cm3": {"300 K": 6e+19, "600 K": null}, "seebeck_coefficient_at_that_power_factor_microvolt_per_K": {"300 K": -138, "600 K": null}}, "gap_of_these_bands_eV": 2.49}, "ground_state": {"method": "r²SCAN", "program": "dft", "energy_above_hull_meV_per_atom": 0, "magnetic_order": "none"}, "notes_on_the_results": {"notes": ["The bands are r²SCAN's, corrected by a fit to HSE06's own levels at 36 k-points. Near the edges the fit misses a point that is left out of it by about 3 meV, on average.", "The bands have a gap of 2.49 eV, against a gap of 1.89 eV in r²SCAN with spin–orbit coupling.", "Within 0.3 eV of their bottom, the conduction bands have minima at M (one valley) and at R (2 valleys, 0.30 eV higher). Valleys with a barrier of under 15 meV between them count as one. Where two bands cross, the interpolation can make the crossing look like a valley.", "The sums count the calculated bands' states within 1.2 eV of the band edges, with BoltzTraP2's limit on the Fermi function's argument (fd._FD_XMAX) set to 60. For the second set, our script finds the mean squared velocity at each energy in bins of 0.005 meV, on up to eight randomly shifted k-meshes.", "BoltzTraP2 interpolated the bands from 595 k-points that symmetry leaves distinct, and misses further points near the edges by about 2 meV. The crystal's lattice planes lie up to 9.5 Å apart, so each k-point near a band edge was put on a line of 12 across the zone, at right angles to those planes. As a check, the sums were repeated with lines of half as many, and with a Fourier series that is smoother from one line to the next, each time with other random shifts. That changes the given tables of Seebeck coefficients and conductivities by 5% or less, with a coefficient's size taken as at least 86 μV/K and at most 500. Any that it changes by over 5%, or doesn't give, is null, as is an axis's coefficient wherever its conductivity is. So is any mass or power factor that rests on one, or itself changes by over 10%, or whose best doping isn't settled.", "The highest power factor is sought among the dopings of 10¹⁷ to 10²¹ per cm³ that give the coefficient the carriers' own sign, and leave the Fermi level within 0.5 eV of the gap. At 300 K it is still rising at one of those limits. At 300 K its coefficient is under 100 μV/K in size, so the carriers' own conduction of heat would leave a poor thermoelectric."]}, "run_times": {"this_property": ["r²SCAN+SOC single point with band energies, 9 runs (18 atoms, 36 k-points): from 13 s (bands at 4 k-points) to 4.4 min (bands at 102 k-points) on 16 vCPUs, summing to 12 min.", "Gaussian-process model of a hybrid's correction to the bands, 3 runs: 2 s each on 4 vCPUs (AMD EPYC), summing to 6 s.", "HSE06+SOC single point with band energies, 2 runs (18 atoms, 8 k-points, light settings): 3.6 min (bands at 14 k-points) and 4.1 min (bands at 18 k-points) on 16 vCPUs (AMD EPYC).", "BoltzTraP2, band interpolation and Boltzmann transport, 3 runs (18 atoms, 15 bands): from 15 s (493 irreducible k-points) to 18 s (595 irreducible k-points) on 4 vCPUs (AMD EPYC), summing to 49 s.", "BoltzTraP2, band interpolation and search for valleys (18 atoms, 15 bands, 193 irreducible k-points): 3 s on 4 vCPUs (AMD EPYC).", "Together these used 5.3 vCPU-hours."]}}